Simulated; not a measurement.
{"formula": "Ca2EuCu2O4Cl2", "space_group": "I4/mmm", "property": "electric field gradients and quadrupole couplings", "method": {"name": "r²SCAN+U (U = 3 eV on Cu)", "program": "dft", "known_error": "In our tests on 74 crystals, none a known magnet or with a U, 83 quadrupole couplings lay typically 10% from the measured ones, but small ones can be far off, and in four salts with nearly degenerate d orbitals Fe's Mössbauer splittings were mostly 1.6 to 3 times too large."}, "notes": ["The gradients are for atoms at rest. Vzz is the tensor's principal value of largest size. A coupling is the size of eQVzz/h, for the isotope's tabulated quadrupole moment Q (Stone, IAEA, INDC(NDS)-0833, 2021).", "Spin–orbit coupling is left out, which can move the gradients at and beside Eu. In our tests it moved some heavy elements' by next to nothing, and Bi's in Bi₂Se₃ by over half.", "The gradients are those of the magnetic state, whose order, uneven filling of the orbitals or slight distortion can give a site a gradient or an asymmetry that the structure's symmetry forbids. Where it makes a site's atoms differ, the largest is given. An NQR line leaves out the hyperfine field of that order, which would split it.", "The remaining notes are on the crystal's structure and ground state.", "r²SCAN puts Eu's filled 4f levels too high, which narrows the gap of a compound of divalent Eu or closes it, and its volume can be 5% too small. It also binds trivalent Eu too weakly, by about 0.6 eV for each Eu atom beyond its usual error, in our test against measurement.", "r²SCAN+U can choose the wrong magnetic order, or give one to a crystal that really has none."], "caution": "Some of these results are doubtful; see the notes after them.", "structure": {"cell": {"a": 3.92, "c": 21.22}, "sites": [["Ca", "4e", 0, 0, 0.1492], ["Eu", "2a", 0, 0, 0], ["Cu", "4e", 0, 0, 0.4258], ["O", "8g", 0, 0.5, 0.0756], ["Cl", "4e", 0, 0, 0.2969]], "relaxed_in": "r²SCAN+U (U = 3 eV on Cu)", "starting_structure": "a calculated one from the Open Quantum Materials Database"}, "values": {"sites": {"Ca": {"Vzz_1e21_V_per_m2": 0.31, "asymmetry": 0.08, "isotope": "43Ca", "quadrupole_coupling_size_MHz": 0.304, "highest_NQR_line_MHz": 0.065}, "Eu": {"Vzz_1e21_V_per_m2": null}, "Cu": {"Vzz_1e21_V_per_m2": 1.6, "asymmetry": 0.13, "Vzz_axis": "along c", "isotope": "63Cu", "quadrupole_coupling_size_MHz": 8.51, "highest_NQR_line_MHz": 4.27}, "O": {"Vzz_1e21_V_per_m2": 7.96, "asymmetry": 0.26, "isotope": "17O", "quadrupole_coupling_size_MHz": 4.93, "highest_NQR_line_MHz": 1.46}, "Cl": {"Vzz_1e21_V_per_m2": -0.15, "asymmetry": 0.21, "isotope": "35Cl", "quadrupole_coupling_size_MHz": 0.298, "highest_NQR_line_MHz": 0.15}}}, "ground_state": {"method": "r²SCAN+U", "program": "dft", "energy_above_hull_meV_per_atom": 44, "magnetic_order": "antiferromagnetic"}, "notes_on_the_results": {"notes": ["In 10²¹ V/m², Vzz comes out as −4.36 (asymmetry 0.13) at Eu. That isn't given as a value, since the f shell isn't half full, and this calculation can't be relied on for which of its orbitals are filled.", "By Löwdin's projections, Cu's d orbitals hold 9.48 electrons, and dxy + dx²−y² − (dxz + dyz)/2 − dz² is −0.34, with z along the axis of Vzz. These counts move charge from anions to cations, so they compare only between sites with like neighbours, and to about 0.03 electron. A positive imbalance makes Vzz more positive, but uneven p orbitals, which aren't counted, often outweigh it.", "At Ca, O and Cl, a coarser mesh of k-points may change the gradient by up to a quarter, or by 0.04 × 10²¹ V/m² where it is small.", "The remaining notes are on the crystal's structure and ground state.", "Its Eu has a moment of about 6 μB, which marks it as trivalent, or nearly so. The real trivalent ion has no moment in its ground state, since its orbital moment, which is left out here, cancels its spin. r²SCAN+U also puts its one empty majority-spin 4f level at or just above the Fermi level, which closes any real gap or makes it far too narrow.", "The electrons with a U may settle in several states, and this is the lowest that a search found in this cell.", "The crystal comes out as a metal with its U, which suits insulators: a U favours moments, and an order of charges or orbitals that would open a gap can be missed."]}, "run_times": {"this_property": ["r²SCAN+U single point with electric field gradients, 2 runs (22 atoms, spin-polarised): 1.8 min (320 k-points) and 4.1 min (640 k-points) on 16 vCPUs (Intel Xeon).", "r²SCAN+U single point (22 atoms, 400 k-points, spin-polarised): 2.4 min on 16 vCPUs (Intel Xeon).", "Together these used 2.2 vCPU-hours."]}}